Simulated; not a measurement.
{"formula": "Ag3AuSeS", "space_group": "I2_13", "property": "Bader charges", "method": {"name": "r²SCAN, with Bader's analysis of the density", "program": "our DFT code", "known_error": "In our tests on over 100 crystals, our DFT code's and VASP's mean charges of an element differed by 0.01 e in the median, and by about 0.3 e at most, in perchlorates, where our DFT code's match a calculation with all the electrons."}, "notes": ["A Bader charge is not an oxidation state: in a salt it's usually smaller, and in an alloy it also counts how the atoms share the space.", "Our own script averages the atoms' charges, and gives any maximum of the density on a bond between two like atoms of a non-metal or metalloid to those atoms.", "The values leave out spin–orbit coupling.", "The remaining notes are on the crystal's structure and ground state.", "r²SCAN puts Cu's and Ag's filled d levels too high, so such a compound's gap is typically 0.6 to 1.1 eV too narrow, and can close."], "values": {"mean_charges_e": {"Ag": 0.38, "Au": -0.04, "Se": -0.47, "S": -0.64}, "mean_basin_volumes_Å3": {"Ag": 18.3, "Au": 21.4, "Se": 24.2, "S": 21.1}}, "structure": {"cell": {"a": 9.905}, "sites": [["Ag", "12b", 0.3694, 0, 0.25], ["Ag", "12b", 0.8633, 0, 0.25], ["Au", "8a", 0.1245, 0.1245, 0.1245], ["Se", "8a", 0.4808, 0.4808, 0.4808], ["S", "8a", 0.2622, 0.2622, 0.2622]], "relaxed_in": "r²SCAN", "starting_structure": "a calculated one from the Materials Project"}, "ground_state": {"method": "r²SCAN", "program": "our DFT code", "energy_above_hull_meV_per_atom": 5, "magnetic_order": "none"}, "run_times": {"this_property": ["Our DFT code, r²SCAN single point with Bader charges (24 atoms, 5×5×5 k-mesh): 56 s on 4 vCPUs (AMD EPYC)."]}}